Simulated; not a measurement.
{"material": "amorphous SiO₂/largely crystalline HfO₂ with an oxide layer of 75% Gd and 25% Th", "family": "dipole layers between amorphous silica and largely crystalline hafnia", "design": {"dopant": "Gd", "codopant": "Th", "share": 25}, "added_cations_1e14_per_cm2": {"Gd": 5.44, "Th": 1.81}, "method": "Learned potentials made this structure. NEP89 quenched the two films, and PET-MAD relaxed them, and then, with every mass set to 25 u, melted the middle of the stack at 5000 K, held it at 3200 K for 4.5 ps, cooled it to 1400 K in 9 ps and then to 100 K, and relaxed it. r²SCAN in VASP at 420 eV (PAW, Γ point, dipole correction) then relaxed it for up to 12 steps, towards 0.12 eV/Å. Atoms tagged 0 stayed where the potentials put them, and those tagged 2 moved as one body. A threshold shift is the vacuum step of a blank, which is the same stack with a layer of HfO₂, less this stack's. The learned potential is poor for open 4f shells, so it melted Y in place of Gd, and only the DFT relaxation tells the two apart. There Gd is trivalent, with its 4f electrons held in the core, so their levels are left out of the gap. Our DFT code has no PAW file of Eu, Gd or Yb with 4f in the core, so VASP calculated these cells. The undoped ones are our DFT code's.", "check_against_measurements": "This method missed its check: for six elements, differences between mean shifts were 0.32 V off, where 0.25 was allowed and predicting no change gives 0.44. That supports a large change's direction, and not its size. The other quantities are unchecked. Measured with Gd alone, in other stacks: about −0.35 V from a cap of unknown dose, though +0.11 V without the gate's silicon overlayer (Caraveo-Frescas et al., Applied Physics Letters, 2012). No measured shift was compared for Th.", "limits": "There is no silicon channel, gate metal or fixed charge, and the layer was put at the interface by hand. The potentials have no explicit long-range electrostatics. PET-MAD's energies favour large dipoles more than r²SCAN's do, so it probably exaggerates differences between layers. The slab's free faces can set its gap. The melt's height is fixed by an assumed volume for each oxide, which the added thickness mostly repeats.", "note": "This is one small glass. Its step scatters from glass to glass by 0.6 to 1.2 V, depending on the layer, so only the mean of many is a prediction. A state's shares are of its weight inside VASP's PAW spheres, and another division would give other shares.", "zero_of_the_shifts": "The blank only adds HfO₂ to HfO₂, which should shift nothing, yet its vacuum step lies 0.26 ± 0.05 V from that of the stack with no layer, for an unknown cause. So the zero of these shifts is unsure by about that much, and those from the blank were mostly more negative than the measured ones.", "threshold_shift_of_all_cells_V": {"mean": -0.355, "standard_error": 0.073, "cells": 128, "mean_from_the_stack_with_no_layer": -0.09}, "r2SCAN": {"vacuum_step_hafnia_less_silica_eV": -0.88, "slab_gap_eV": 4.223, "highest_filled_state_shares": {"Si": 0.0, "O": 0.93, "Hf": 0.05, "Th": 0.0, "Gd": 0.02}, "lowest_empty_state_shares": {"Si": 0.08, "O": 0.24, "Hf": 0.01, "Th": 0.03, "Gd": 0.65}, "threshold_shift_V": -1.052, "largest_force_left_eV_per_angstrom": 0.397, "dopants": {"Gd": {"effective_coordination_number": 5.31, "oxygen_bond_angstrom": 2.292, "share_of_its_oxygens_on_Si": 0.42, "share_of_its_oxygens_on_Hf": 0.73}, "Th": {"effective_coordination_number": 5.52, "oxygen_bond_angstrom": 2.324, "share_of_its_oxygens_on_Si": 0.45, "share_of_its_oxygens_on_Hf": 0.64}}, "Si_O_Si_bridges": 39, "oxygens_on_one_Si": 18, "O_O_bonds": 0}, "structure_from_the_learned_potentials": {"cell_angstrom": [10.5, 10.5, 29.0], "elements": "Si O O O O Si Si O O O Si O Si O O Si Si O Si Si O O O O O O O Si O O Si O O O O O O O Si O Si Si O O Si O Si O O O O Si O O O O Si O O O Si O O Si O O Si O O Si Si Si O Hf Hf O O O O O O O O Hf O Hf O O O O O Hf O Hf O Hf O O O O O Hf Hf O O Hf Hf O O O O O Hf Hf O O O O Hf Hf O O O O Hf Hf O O O O Hf Hf O O Hf Hf O Hf Hf O O O Hf O Th O O Gd O Gd O Gd O O O O Gd O Gd O Gd O O O Th", "tags": "000001011011011100101010101100101100001101100101011011011110000110100100221222121111112221212121122121112212111222111122122112111222222112212211111111111111111111111", "positions_angstrom": [[2.89, 8.423, 5.593], [7.888, 6.806, 5.941], [8.286, 2.009, 6.919], [9.665, 8.575, 5.445], [4.387, 8.602, 5.017], [9.57, 5.375, 12.662], [6.776, 9.222, 8.474], [4.16, 3.682, 9.461], [2.433, 9.583, 12.098], [8.072, 8.752, 7.61], [4.946, 1.489, 13.446], [2.358, 5.182, 10.4], [1.938, 3.24, 6.66], [6.766, 10.312, 9.69], [3.57, 4.16, 15.297], [2.09, 5.387, 11.998], [1.843, 8.073, 8.134], [3.144, 2.26, 6.18], [4.252, 4.336, 13.825], [1.388, 6.0, 6.134], [8.887, 2.692, 15.639], [4.971, 0.527, 5.428], [0.947, 0.82, 13.855], [1.742, 9.541, 5.235], [0.524, 4.956, 12.134], [8.966, 5.626, 8.129], [9.713, 6.525, 13.837], [9.097, 4.231, 16.11], [0.643, 9.047, 7.593], [0.4, 2.81, 6.356], [0.519, 1.447, 9.952], [2.182, 4.626, 5.897], [2.814, 9.719, 14.601], [7.91, 5.315, 15.829], [7.006, 9.18, 5.182], [5.868, 2.868, 5.872], [1.496, 6.551, 7.666], [10.315, 5.756, 5.837], [2.652, 9.71, 10.477], [4.195, 10.247, 10.308], [8.16, 8.385, 6.016], [5.627, 0.454, 10.677], [5.745, 0.544, 12.321], [10.125, 0.452, 5.965], [8.85, 5.644, 6.506], [1.6, 2.632, 10.437], [0.329, 9.528, 6.055], [2.323, 8.317, 9.675], [4.987, 1.571, 7.931], [9.934, 1.434, 11.137], [6.542, 7.803, 9.287], [9.874, 1.693, 6.937], [1.545, 0.193, 9.9], [5.823, 2.037, 10.346], [2.157, 7.042, 5.157], [3.041, 4.288, 12.746], [2.318, 0.138, 13.365], [5.524, 3.116, 16.558], [7.925, 8.21, 15.357], [5.635, 9.435, 7.347], [4.702, 1.822, 6.339], [6.578, 3.609, 8.233], [3.113, 8.473, 7.21], [4.398, 4.241, 16.716], [8.096, 0.243, 13.759], [1.97, 3.516, 8.245], [2.532, 3.747, 9.703], [10.328, 1.296, 8.422], [8.047, 4.34, 6.042], [5.369, 2.743, 8.987], [7.188, 3.207, 6.764], [5.518, 9.542, 5.734], [3.529, 2.009, 22.155], [0.028, 0.539, 23.548], [10.494, 7.369, 19.359], [7.024, 2.008, 22.16], [5.274, 4.496, 23.925], [5.28, 6.937, 23.976], [4.996, 2.934, 20.303], [5.28, 9.746, 23.921], [1.355, 5.907, 19.388], [3.806, 7.293, 18.926], [2.963, 9.218, 17.642], [3.536, 9.231, 19.661], [3.451, 1.421, 17.358], [8.988, 9.139, 16.821], [0.026, 4.536, 21.968], [0.023, 7.26, 22.163], [0.034, 9.788, 21.964], [8.995, 8.66, 20.372], [1.781, 9.743, 23.919], [6.677, 9.649, 14.64], [3.526, 4.537, 21.969], [7.066, 9.544, 19.73], [0.026, 2.011, 22.162], [3.888, 7.486, 16.908], [9.828, 7.13, 17.297], [3.527, 7.258, 22.165], [8.774, 4.496, 23.923], [7.476, 8.369, 18.188], [7.031, 7.256, 22.156], [8.85, 1.789, 17.668], [0.408, 6.804, 15.511], [7.252, 0.089, 16.598], [1.781, 1.684, 23.971], [3.529, 0.538, 23.546], [3.335, 2.119, 19.295], [8.773, 6.94, 23.983], [0.165, 9.32, 18.313], [9.134, 5.968, 19.585], [5.369, 8.587, 20.404], [3.533, 9.782, 21.964], [7.027, 5.79, 23.552], [8.775, 3.126, 22.45], [6.214, 5.215, 19.192], [1.625, 8.536, 20.338], [3.381, 1.329, 13.083], [2.436, 6.988, 15.621], [7.026, 0.541, 23.55], [8.776, 8.376, 22.448], [2.234, 0.482, 19.725], [1.774, 4.492, 23.924], [8.781, 9.749, 23.916], [5.202, 0.149, 18.928], [5.554, 1.2, 17.081], [1.776, 8.374, 22.447], [4.971, 5.766, 16.827], [0.116, 1.801, 18.722], [8.976, 3.953, 17.768], [5.274, 1.689, 23.978], [5.276, 3.128, 22.45], [5.28, 8.374, 22.449], [1.77, 6.935, 23.977], [7.027, 9.786, 21.967], [0.022, 5.788, 23.553], [6.86, 3.542, 19.82], [2.027, 3.302, 20.254], [1.778, 3.126, 22.448], [3.524, 5.788, 23.555], [5.331, 0.796, 14.876], [8.775, 1.689, 23.977], [7.028, 4.534, 21.968], [0.094, 0.019, 19.887], [5.053, 8.478, 15.706], [9.434, 1.817, 13.349], [3.511, 3.977, 18.092], [8.725, 3.12, 20.388], [3.908, 7.811, 13.729], [6.088, 8.265, 13.302], [7.259, 6.497, 14.011], [0.228, 8.816, 15.62], [7.643, 6.187, 17.938], [6.924, 2.166, 18.346], [8.442, 6.033, 11.657], [5.101, 5.725, 13.761], [2.404, 6.819, 12.588], [7.613, 6.084, 9.629], [5.258, 3.074, 13.451], [10.495, 4.126, 19.576], [9.836, 0.478, 16.485], [3.456, 5.373, 19.833], [8.594, 0.345, 19.187], [8.839, 4.049, 13.239], [0.069, 4.829, 15.836], [1.594, 10.498, 16.487]]}, "structure_after_r2SCAN": {"cell_angstrom": [10.5, 10.5, 29.0], "elements": "Si O O O O Si Si O O O Si O Si O O Si Si O Si Si O O O O O O O Si O O Si O O O O O O O Si O Si Si O O Si O Si O O O O Si O O O O Si O O O Si O O Si O O Si O O Si Si Si O Hf Hf O O O O O O O O Hf O Hf O O O O O Hf O Hf O Hf O O O O O Hf Hf O O Hf Hf O O O O O Hf Hf O O O O Hf Hf O O O O Hf Hf O O O O Hf Hf O O Hf Hf O Hf Hf O O O Hf O Th O O Gd O Gd O Gd O O O O Gd O Gd O Gd O O O Th", "tags": "000001011011011100101010101100101100001101100101011011011110000110100100221222121111112221212121122121112212111222111122122112111222222112212211111111111111111111111", "positions_angstrom": [[2.89, 8.423, 5.593], [7.888, 6.806, 5.941], [8.286, 2.009, 6.919], [9.665, 8.575, 5.445], [4.387, 8.602, 5.017], [9.269, 4.709, 12.464], [6.776, 9.222, 8.474], [4.172, 3.691, 9.456], [2.495, 9.147, 12.016], [8.072, 8.752, 7.61], [4.918, 1.026, 13.391], [2.334, 5.026, 10.567], [1.938, 3.24, 6.66], [6.809, 10.345, 9.63], [3.445, 3.505, 15.245], [1.72, 4.88, 12.088], [1.843, 8.073, 8.134], [3.144, 2.26, 6.18], [3.987, 3.789, 13.74], [1.388, 6.0, 6.134], [8.89, 1.991, 15.453], [4.971, 0.527, 5.428], [0.895, 0.273, 13.74], [1.742, 9.541, 5.235], [0.197, 4.395, 11.769], [8.966, 5.626, 8.129], [9.484, 5.84, 13.628], [9.117, 3.547, 15.898], [0.643, 9.047, 7.593], [0.4, 2.81, 6.356], [0.555, 1.304, 9.93], [2.182, 4.626, 5.897], [2.784, 9.197, 14.533], [7.883, 4.582, 15.654], [7.006, 9.18, 5.182], [5.868, 2.868, 5.872], [1.496, 6.551, 7.666], [10.315, 5.756, 5.837], [2.692, 9.554, 10.438], [4.186, 10.17, 10.216], [8.16, 8.385, 6.016], [5.614, 0.376, 10.596], [5.789, 0.282, 12.203], [10.125, 0.452, 5.965], [8.85, 5.644, 6.506], [1.693, 2.445, 10.362], [0.329, 9.528, 6.055], [2.362, 8.17, 9.65], [4.987, 1.571, 7.931], [9.962, 1.219, 11.087], [6.512, 7.813, 9.28], [9.874, 1.693, 6.937], [1.544, 0.017, 9.912], [5.778, 1.983, 10.349], [2.157, 7.042, 5.157], [2.673, 3.749, 12.778], [2.299, -0.351, 13.325], [5.541, 2.421, 16.317], [7.824, 7.515, 15.144], [5.635, 9.435, 7.347], [4.702, 1.822, 6.339], [6.578, 3.609, 8.233], [3.113, 8.473, 7.21], [4.421, 3.537, 16.564], [8.035, -0.522, 13.566], [1.97, 3.516, 8.245], [2.541, 3.667, 9.714], [10.328, 1.296, 8.422], [8.047, 4.34, 6.042], [5.368, 2.729, 9.001], [7.188, 3.207, 6.764], [5.518, 9.542, 5.734], [3.646, 1.223, 21.92], [0.146, -0.248, 23.314], [10.648, 6.586, 19.003], [7.142, 1.222, 21.925], [5.391, 3.71, 23.69], [5.397, 6.151, 23.741], [5.108, 2.239, 20.112], [5.398, 8.959, 23.687], [1.498, 5.163, 19.051], [3.904, 6.62, 18.784], [3.025, 8.529, 17.48], [3.616, 8.54, 19.478], [3.401, 0.752, 17.102], [9.03, 8.352, 16.517], [0.143, 3.75, 21.733], [0.14, 6.474, 21.928], [0.151, 9.001, 21.729], [9.092, 7.895, 20.146], [1.898, 8.956, 23.684], [6.606, 8.994, 14.475], [3.643, 3.751, 21.735], [7.301, 8.771, 19.579], [0.144, 1.225, 21.927], [3.911, 6.798, 16.77], [9.904, 6.405, 16.997], [3.644, 6.471, 21.931], [8.892, 3.71, 23.689], [7.602, 7.673, 17.969], [7.148, 6.47, 21.922], [8.872, 1.042, 17.481], [0.488, 6.118, 15.072], [7.173, -0.623, 16.452], [1.898, 0.898, 23.737], [3.647, -0.248, 23.312], [3.452, 1.308, 19.098], [8.89, 6.154, 23.748], [0.196, 8.599, 18.082], [9.275, 5.249, 19.345], [5.508, 7.959, 20.15], [3.65, 8.996, 21.73], [7.144, 5.004, 23.317], [8.892, 2.34, 22.216], [6.258, 4.491, 19.036], [1.684, 7.795, 20.1], [3.354, 0.836, 13.051], [2.464, 6.366, 15.519], [7.143, -0.246, 23.316], [8.894, 7.59, 22.213], [2.219, -0.257, 19.513], [1.892, 3.706, 23.689], [8.898, 8.963, 23.681], [4.944, -0.299, 18.834], [5.548, 0.536, 16.908], [1.893, 7.587, 22.213], [4.993, 5.065, 16.668], [0.21, 0.997, 18.389], [9.056, 3.219, 17.549], [5.392, 0.903, 23.743], [5.393, 2.342, 22.215], [5.397, 7.588, 22.214], [1.888, 6.149, 23.743], [7.145, 9.0, 21.732], [0.139, 5.002, 23.319], [6.957, 2.822, 19.631], [2.132, 2.5, 20.086], [1.895, 2.34, 22.213], [3.641, 5.002, 23.32], [5.342, 0.212, 14.729], [8.892, 0.903, 23.742], [7.145, 3.748, 21.734], [0.185, -0.756, 19.695], [5.017, 7.815, 15.54], [9.328, 1.16, 13.28], [3.603, 3.198, 17.947], [8.827, 2.36, 20.154], [3.734, 7.27, 13.632], [5.923, 7.699, 13.122], [7.038, 5.819, 13.891], [0.221, 8.084, 15.322], [7.689, 5.477, 17.74], [6.955, 1.462, 18.136], [8.066, 5.386, 11.557], [4.774, 5.2, 13.592], [1.749, 6.171, 13.038], [7.396, 5.91, 9.528], [5.095, 2.63, 13.363], [10.645, 3.351, 19.33], [9.758, -0.281, 16.254], [3.675, 4.622, 19.632], [8.666, -0.319, 19.087], [8.64, 3.355, 13.07], [0.057, 4.16, 15.488], [1.568, 9.862, 16.449]]}, "run_times": ["melt and quench of 2 cells with the learned potential PET-MAD, 64 runs (165 atoms): 2,091 to 6,829 s each on 4 vCPUs (AMD EPYC, Intel Xeon).", "r²SCAN relaxation in VASP, 128 runs (165 atoms): 1,042 to 4,880 s each on 16 vCPUs (AMD EPYC, Intel Xeon).", "HSE06 single point in VASP, 4 runs (165 atoms): 1,781 to 2,546 s each on 16 vCPUs (AMD EPYC)."]}